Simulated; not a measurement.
{"formula": "Cs2Pd3Se4", "space_group": "Fmmm", "property": "electric field gradients and quadrupole couplings", "method": {"name": "r²SCAN+rVV10", "program": "dft", "known_error": "In our tests on 74 crystals, 83 quadrupole couplings of various elements lay typically 10% from the measured ones, and within 25% four times in five, though small ones can be far off."}, "notes": ["The gradients are for atoms at rest. Vzz is the tensor's principal value of largest size. A coupling is the size of eQVzz/h, for the isotope's tabulated quadrupole moment Q (Stone, IAEA, INDC(NDS)-0833, 2021). A site's number counts its element's sites in the structure's order.", "The remaining notes are on the crystal's structure and ground state.", "The gap in r²SCAN+rVV10 is typically 20 to 30% too narrow, by our tests."], "caution": "Some of these results are doubtful; see the notes after them.", "structure": {"cell": {"a": 6.489, "b": 11.108, "c": 14.085}, "sites": [["Cs", "8i", 0, 0, 0.346], ["Pd", "4a", 0, 0, 0], ["Pd", "8e", 0.25, 0.25, 0], ["Se", "16m", 0, 0.1677, 0.1152]], "relaxed_in": "r²SCAN+rVV10", "starting_structure": "a calculated one from the Materials Project"}, "values": {"sites": {"Cs": {"Vzz_1e21_V_per_m2": -5.9, "asymmetry": 0.59, "Vzz_axis": "along b (towards a neighbouring Se)", "isotope": "133Cs", "quadrupole_coupling_size_MHz": 0.489, "highest_NQR_line_MHz": 0.101}, "Pd1": {"Vzz_1e21_V_per_m2": null}, "Pd2": {"Vzz_1e21_V_per_m2": null}, "Se": {"Vzz_1e21_V_per_m2": -1.18, "asymmetry": 0.91}}}, "ground_state": {"method": "r²SCAN+rVV10", "program": "dft", "energy_above_hull_meV_per_atom": 0, "magnetic_order": "none"}, "notes_on_the_results": {"notes": ["In 10²¹ V/m², Vzz comes out as +4.74 (asymmetry 0.73) at Pd1 and −5.07 (asymmetry 0.95) at Pd2. That isn't given as a value, since it's what is left of large parts that cancel, on which our codes have disagreed.", "Where the asymmetry is near 1, Vzz's sign and axis say little.", "The remaining notes are on the crystal's structure and ground state.", "An estimate puts this formula's other structure higher. It rests on a stored DFT result in the DFT code's r²SCAN, shifted by a fit to the scale of the DFT code's r²SCAN+rVV10. Only the shift depends on a structure that a learned potential relaxed."]}, "run_times": {"this_property": ["r²SCAN+rVV10 single point with electric field gradients (9 atoms, 189 k-points): 28 s on 4 vCPUs (AMD EPYC)."]}}